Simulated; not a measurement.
{"formula": "AmAgZnP2", "space_group": "P3m1", "property": "plasma frequency and Fermi velocity", "method": {"name": "r²SCAN", "program": "The DFT code and BoltzTraP2 26.3.1", "known_error": "In our tests on 28 metals, its plasma frequencies missed the measured ones by 13% in the median and were mostly too high, most of all in the magnets Fe and FeSn, at 1.7 and 2.6 times the measured."}, "notes": ["BoltzTraP2 interpolated the bands from 244 irreducible k-points. The sums over the Fermi surface are at 300 K, without spin–orbit coupling. The plasma frequency is Drude's, unscreened. All electrons are taken to have one mean free path λ, which isn't calculated. Correlations that make electrons heavier are left out.", "In reality an actinide's 5f bands are much changed by spin–orbit coupling and by correlation, which are left out, so these figures are only a rough guide wherever those bands reach the Fermi level.", "These are the figures of the magnetic order that is given, and can change much with that order.", "The remaining notes are on the crystal's structure and ground state.", "Nearly all the compounds of Am from which the hull is built are copies of like elements' compounds, so a missing competing phase is likelier than usual.", "A partly filled 5f shell has several states in r²SCAN, and a calculation can end in one that is up to 0.1 eV per atom above the lowest, with another gap and another ranking of the magnetic orders. In our tests, r²SCAN's volumes for metals with moments on americium ran from 4 to 15% too large. In our tests against measurement, r²SCAN bound trivalent americium too weakly, by about 0.8 eV for each Am atom, and tetravalent by 0.4. So it can make americium divalent where it really isn't.", "The ground state's moments on americium are the spins alone, without the orbital moments that spin–orbit coupling brings. In trivalent americium, the usual kind, the orbital moment cancels the spin, so americium may really have no moment.", "DFT can miss strong correlation in the 5f bands of americium, so the real states at the Fermi level may be quite different.", "r²SCAN can give a metal moments that are too large, or that the real one lacks, and can choose the wrong order."], "caution": "The crystal's structure or ground state is in some doubt; see the notes after the results.", "structure": {"cell": {"a": 4.109, "c": 6.743}, "sites": [["Am", "1a", 0, 0, 0], ["Ag", "1b", "1/3", "2/3", 0.3626], ["Zn", "1c", "2/3", "1/3", 0.6183], ["P", "1b", "1/3", "2/3", 0.7456], ["P", "1c", "2/3", "1/3", 0.2377]], "relaxed_in": "r²SCAN", "starting_structure": "a guess, made by putting other elements into another crystal's structure, with its cell estimated from like compounds, by learned potentials and a fit to DFT's volumes"}, "values": {"plasma_frequency_eV": 3.0, "rms_fermi_velocity_1e5_m_per_s": 3.78, "resistivity_times_mean_free_path_1e-16_ohm_m2": 21.4, "lowest_plasma_frequency_eV": 2.69, "highest_plasma_frequency_eV": 3.15, "resistivity_times_mean_free_path_along_best_axis_1e-16_ohm_m2": 20.0, "resistivity_times_mean_free_path_along_worst_axis_1e-16_ohm_m2": 25.1, "spin_polarisation_of_current_percent": 86}, "ground_state": {"method": "r²SCAN", "program": "dft", "energy_above_hull_meV_per_atom": 28, "magnetic_order": "ferromagnetic", "kind_of_order_is_decided_in_this_method": false}, "notes_on_the_results": {"notes": ["The plasma frequency is 3.15 eV in the ab plane and 2.69 along c, with a root mean square of 3.00.", "The resistivity times λ is 20.0 × 10⁻¹⁶ Ω m² in the ab plane and 25.1 along c, with a harmonic mean of 21.4.", "The mean plasma frequency is 2.90 eV for the majority spin and 0.78 eV for the minority spin, which add in squares. In these sums the two spins have 0.43 and 0.05 states per eV and atom, with root-mean-square velocities of 3.86 and 3.02 × 10⁵ m/s. With one relaxation time, the current's spin polarisation is 86%, in favour of the majority spin.", "The remaining notes are on the crystal's structure and ground state.", "The magnetic order is undecided, since the lowest states are too close to rank with confidence."]}, "run_times": {"this_property": ["r²SCAN single point with band energies, 3 runs (5 atoms, 1,176 k-points, spin-polarised): from 22 s (bands at 244 k-points) to 1.7 min (bands at 94 k-points) on 16 vCPUs, summing to 3.0 min.", "BoltzTraP2, band interpolation and Boltzmann transport, 2 runs (5 atoms, 7 bands): 7 s (244 irreducible k-points) and 8 s (94 irreducible k-points) on 4 vCPUs (AMD EPYC).", "Together these used 49 vCPU-minutes."]}}